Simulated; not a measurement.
{"formula": "PrZn2Al2", "space_group": "I4/mmm", "property": "orbital make-up of the electronic states", "method": {"name": "r²SCAN, with Löwdin's projections of the states", "program": "our DFT code", "known_error": "In our tests on 61 crystals, our DFT code and VASP agreed within 0.05 eV on a centre and 1 point on a share nine times in ten, but another choice of orbitals often changes a share by 10 to 60% of itself, and typically moves a centre by 0.1 eV, or by 0.3 for an early metal's d and 0.7 for a metal's p."}, "notes": ["Our DFT code projects the states on free atoms' orbitals, made orthogonal by Löwdin's method, and our own script averages over energy, so counts and shares are approximate.", "A shell's centre is the mean energy of the middle 80% of its filled states, over all its element's atoms, and its marks are the means around their 10% and 90% points. Its count includes its share of the bonds, so a formally empty shell has one too.", "In our tests against measurement (in arXiv:1505.05245 and arXiv:2007.11150), r²SCAN put the d states of Zn and Cd 1.6 to 3.2 eV too high.", "Energies are from the Fermi level, and states are counted down to −17 eV. A shell may have gaps between its marks, so its centre is a mean and needn't be a level. Weight in a distant band can pull a mark far out, and the centre too.", "Densities of states are of both spins, and are converged to about 5%, except beside narrow peaks and in dips. Those at the Fermi level are averaged over about 0.1 eV, so beside a steep edge they take in its tail.", "The rest of the states lies in shells that aren't named, such as most elements' outer s, or in no orbital, as between the atoms. Most metals' empty p shells aren't projected on, so their neighbours' counts and shares take in part of that weight.", "The d shell of Pr is wide enough to take in part of the neighbours' states, so its weight in the filled states and at the Fermi level can be too high.", "The remaining notes are on the crystal's structure and ground state.", "Pr is calculated as trivalent, with its 4f electrons held in the core, so their moment and levels are left out. Its PAW file is pslibrary's, regenerated with an added f projector that was set by agreement with VASP."], "structure": {"cell": {"a": 4.201, "c": 10.891}, "sites": [["Pr", "2a", 0, 0, 0], ["Zn", "4e", 0, 0, 0.3878], ["Al", "4d", 0, 0.5, 0.25]], "relaxed_in": "r²SCAN", "starting_structure": "a measured one from the Crystallography Open Database"}, "values": {"filled_shells": {"Pr 5d": {"electrons_per_atom": 2.6, "centre_eV": -1.98, "lower_mark_eV": -5.9, "upper_mark_eV": -0.3}, "Zn 3d": {"electrons_per_atom": 9.9, "centre_eV": -7.6, "lower_mark_eV": -8.0, "upper_mark_eV": -7.3}, "Al 3p": {"electrons_per_atom": 2.6, "centre_eV": -3.07, "lower_mark_eV": -7.3, "upper_mark_eV": -0.8}}, "states_at_the_fermi_level_per_eV_per_atom": 0.27, "mean_states_per_eV_per_atom_in_ranges_from_the_fermi_level": {"−1.5 to 0 eV": 0.48, "−0.3 to 0 eV": 0.33, "0 to 0.3 eV": 0.2, "0 to 1.5 eV": 0.3}, "shares_at_the_fermi_level_percent": {"Pr 5d": 49, "Al 3p": 29, "Zn 3d": 2, "the rest": 21}, "states_at_the_fermi_level_per_eV_per_atom_of_its_element": {"Pr 5d": 0.67, "Zn 3d": 0.011, "Al 3p": 0.19}}, "ground_state": {"method": "r²SCAN", "program": "our DFT code", "energy_above_hull_meV_per_atom": 0, "magnetic_order_without_4f_moments": "none"}, "notes_on_the_results": {"notes": ["Within 1.5 eV of the Fermi level the density of states, per eV and atom and averaged over about 0.1 eV, is highest (0.70) at −1.40 eV. It stays above half of that from −2.03 to −0.23 eV. Within 1.5 eV of the Fermi level it is lowest (0.15) at +0.30 eV."]}, "run_times": {"this_property": ["Our DFT code, r²SCAN single point with density of states (5 atoms, 9×9×9 k-mesh, 17×17×17 k-mesh for the density of states): 26 s on 4 vCPUs (AMD EPYC)."]}}